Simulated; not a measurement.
{"formula": "K3Nb(O2)4", "space_group": "I-42m", "property": "Raman spectrum", "method": {"name": "harmonic modes at Γ, from force constants, Born charges and Raman tensors by perturbation theory in r²SCAN, with Placzek's formula for a powder's areas at 532 nm and 300 K, off resonance", "program": "The DFT code, with our own scripts for the modes, their symmetries and their areas", "known_error": "In our tests on 40 insulators, half of 110 measured Raman lines were met within 1.4%, and nine in ten within 7%; the line of largest area was the one that is measured strongest in 8 of 10 crystals (whose spectra we took from memory), and no efficiency was set against a measured one."}, "notes": ["Strongest means of largest area. Widths aren't calculated, and a narrow line may stand taller.", "Only a few kinds of bond are examined in naming a mode's motion, so it may also stretch others.", "Polar modes are given at their transverse frequencies, with only the Raman area that is scattered within about 15 cm⁻¹ of those. Their longitudinal and oblique waves scatter at other frequencies, and are left out of the lines, the total and the shares.", "Stability away from Γ wasn't calculated.", "The remaining notes are on the crystal's structure and ground state.", "In a wide-gap oxide of Ti, V, Nb, Ta, Mo or W, the gap in r²SCAN is typically 0 to 15% below the measured edge of absorption, by our tests."], "values": {"lines_allowed_by_symmetry": 22, "strongest_line_cm-1": 911, "strongest_line_percent_of_area": 27, "strongest_line_efficiency_1e-9_per_cm_per_sr": 95, "total_efficiency_1e-9_per_cm_per_sr": 350, "lines": [{"frequency_cm-1": 44, "symmetry": "B2", "area_percent_of_strongest": null, "kinetic_energy_and_motion": "K 78%"}, {"frequency_cm-1": 85, "symmetry": "E", "area_percent_of_strongest": 20, "kinetic_energy_and_motion": "O 60%, K 39%"}, {"frequency_cm-1": 89, "symmetry": "B1", "area_percent_of_strongest": 22, "kinetic_energy_and_motion": "K 99%"}, {"frequency_cm-1": 134, "symmetry": "B2", "area_percent_of_strongest": "<1", "kinetic_energy_and_motion": "K 87%"}, {"frequency_cm-1": 136, "symmetry": "E", "area_percent_of_strongest": "<1", "kinetic_energy_and_motion": "K 89%"}, {"frequency_cm-1": 148, "symmetry": "E", "area_percent_of_strongest": 4, "kinetic_energy_and_motion": "K 55%, O 42%"}, {"frequency_cm-1": 174, "symmetry": "E", "area_percent_of_strongest": 3, "kinetic_energy_and_motion": "K 61%, O 39%"}, {"frequency_cm-1": 202, "symmetry": "A1", "area_percent_of_strongest": 4, "kinetic_energy_and_motion": "O 100%; shifts O₂ groups"}, {"frequency_cm-1": 212, "symmetry": "E", "area_percent_of_strongest": "<1", "kinetic_energy_and_motion": "O 64%, Nb 25%"}, {"frequency_cm-1": 260, "symmetry": "B2", "area_percent_of_strongest": 2, "kinetic_energy_and_motion": "O 73%, Nb 26%"}, {"frequency_cm-1": 266, "symmetry": "B1", "area_percent_of_strongest": 31, "kinetic_energy_and_motion": "O 100%; shifts O₂ groups"}, {"frequency_cm-1": 303, "symmetry": "E", "area_percent_of_strongest": 28, "kinetic_energy_and_motion": "O 88%"}, {"frequency_cm-1": 313, "symmetry": "B1", "area_percent_of_strongest": "<1", "kinetic_energy_and_motion": "O 99%; turns O₂ groups"}, {"frequency_cm-1": 417, "symmetry": "E", "area_percent_of_strongest": 2, "kinetic_energy_and_motion": "O 91%; turns O₂ groups"}, {"frequency_cm-1": 454, "symmetry": "B2", "area_percent_of_strongest": 9, "kinetic_energy_and_motion": "O 99%; shifts O₂ groups"}, {"frequency_cm-1": 522, "symmetry": "A1", "area_percent_of_strongest": 29, "kinetic_energy_and_motion": "O 100%; stretches Nb–O"}, {"frequency_cm-1": 534, "symmetry": "E", "area_percent_of_strongest": 20, "kinetic_energy_and_motion": "O 72%, Nb 28%; stretches Nb–O"}, {"frequency_cm-1": 546, "symmetry": "A1", "area_percent_of_strongest": 44, "kinetic_energy_and_motion": "O 100%; shifts O₂ groups"}, {"frequency_cm-1": 582, "symmetry": "B2", "area_percent_of_strongest": 3, "kinetic_energy_and_motion": "O 67%, Nb 33%; stretches Nb–O"}, {"frequency_cm-1": 885, "symmetry": "E", "area_percent_of_strongest": 34, "kinetic_energy_and_motion": "O 99%; stretches O–O"}, {"frequency_cm-1": 889, "symmetry": "B2", "area_percent_of_strongest": 10, "kinetic_energy_and_motion": "O 100%; stretches O–O"}, {"frequency_cm-1": 911, "symmetry": "A1", "area_percent_of_strongest": 100, "kinetic_energy_and_motion": "O 100%; stretches O–O"}], "optical_modes_by_where_symmetry_allows_them": {"Raman": "4A1 + 3B1", "Raman and infrared": "6B2 + 9E", "neither Raman nor infrared": "2A2"}, "mean_electronic_permittivity": 2.67}, "structure": {"cell": {"a": 6.814, "c": 7.749}, "sites": [["K", "2a", 0, 0, 0], ["K", "4d", 0, 0.5, 0.25], ["Nb", "2b", 0, 0, 0.5], ["O", "8i", 0.1402, 0.1402, 0.309], ["O", "8i", 0.2127, 0.2127, 0.478]], "relaxed_in": "r²SCAN", "starting_structure": "a calculated one from the Materials Project"}, "measured": ["The measured highest Raman-active phonon that isn't an LO mode is 840 cm⁻¹, at room temperature, by Raman scattering, on a powder (Haxhillazi, thesis, 2003).", "A measured frequency includes anharmonicity, which a harmonic one leaves out, and a mode that the measurement doesn't see can lie higher."], "ground_state": {"method": "r²SCAN", "program": "dft", "energy_above_hull_meV_per_atom": 95, "magnetic_order": "none"}, "notes_on_the_results": {"notes": ["Its lines under 50 cm⁻¹ aren't counted among the strongest, in the shares or in the efficiencies. They lie close to the laser's own line, and their areas go nearly as the inverse square of an unsure frequency. As calculated, and in percent of the strongest line above 50 cm⁻¹, the area is 2 at 44 cm⁻¹.", "In the vibration at 911 cm⁻¹, with the largest move of an atom taken as 0.1 Å, the first-order changes of length include +0.19 Å for O–O (1.48 Å long), +0.05 Å for Nb–O (2.00 to 2.06 Å long) and −0.10 to +0.04 Å for K–O (2.67 to 3.01 Å long, and changing most at 2.75).", "For the three strongest lines above 50 cm⁻¹, the sites with at least 15% of the kinetic energy are: O1 (53%) and O2 (47%) in the A1 line at 911 cm⁻¹; O1 (91%) in the A1 line at 546 cm⁻¹; O1 (51%) and O2 (49%) in the E line at 885 cm⁻¹. An element's sites are numbered in the structure's order."]}, "run_times": {"this_property": ["r²SCAN DFPT Γ-point phonons, permittivity and Born charges with their ground state (12 atoms, 75 k-points, further k-points of its own for the field's response): 23 s on 16 vCPUs (AMD EPYC).", "r²SCAN DFPT Raman tensors and χ⁽²⁾ with their ground state (12 atoms, 3×3×3 k-mesh, further k-points of its own for the field's response): 31 s on 16 vCPUs (Intel Xeon).", "Together these used 14 vCPU-minutes."]}}